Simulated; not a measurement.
{"formula": "Zn2InF8", "space_group": "P-1", "property": "band gap and magnetic moments under pressure", "method": {"name": "r²SCAN+rVV10, from cells of slightly less and more volume with the shape and atoms relaxed, at 0 K", "program": "dft", "known_error": "In our tests of r²SCAN on nine mostly stiff crystals without moments, the gap's dE/d ln V was on average 1.0 eV from the measured one and its dE/dP 7 meV per GPa, though a soft crystal's error per GPa can be many times that, and those tests say nothing of a magnet's slopes."}, "notes": ["Its molecules, chains or layers are only weakly bound to one another, so the modulus, and any slope per GPa, is rough.", "The remaining notes are on the crystal's structure and ground state.", "By the formula's charges, its anions' p bands have holes, which r²SCAN+rVV10 tends to spread too far. A real crystal would probably trap those, on single anions or between two, and so have a wider gap.", "r²SCAN+rVV10 can choose the wrong magnetic order, or give one to a crystal that really has none."], "caution": "Some of these results are doubtful; see the notes after them.", "structure": {"cell": {"a": 3.216, "b": 4.769, "c": 9.613, "alpha": 97.69, "beta": 92.36, "gamma": 107.57}, "sites": [["Zn", "2i", 0.3043, 0.5431, 0.3584], ["In", "1a", 0, 0, 0], ["F", "2i", 0.1245, 0.2577, 0.1956], ["F", "2i", 0.0868, 0.2502, 0.6846], ["F", "2i", 0.3769, 0.7057, 0.5574], ["F", "2i", 0.3974, 0.757, 0.0605]], "relaxed_in": "r²SCAN+rVV10", "starting_structure": "a calculated one from the Alexandria database"}, "values": {"gap_slope_with_pressure_meV_per_GPa": -26.0, "gap_slope_with_log_volume_eV": 0.93, "least_direct_gap_slope_with_log_volume_eV": 0.74, "log_moment_slope_with_log_volume": 0.06, "hydrostatic_bulk_modulus_GPa": 35.9}, "ground_state": {"method": "r²SCAN+rVV10", "program": "dft", "energy_above_hull_meV_per_atom": 111, "band_gap_eV": 0.13, "magnetic_order": "ferromagnetic", "kind_of_order_is_decided_in_this_method": false}, "notes_on_the_results": {"notes": ["With 1% less and more volume (steps of 0.01 in ln V), and the shape and atoms relaxed, in the same magnetic order, the pressure changes by +0.37 and −0.34 GPa, which is a bulk modulus of 35.9 GPa. Each 1% of volume changes a by 0.12%, b by 0.78% and c by 0.05%, and the angles too.", "The r²SCAN+rVV10 gap changes by −10 meV when squeezed and by +9 meV when stretched, so dE/d ln V is 0.93 eV and dE/dP is −26.0 meV per GPa.", "The least direct gap changes by −8 meV when squeezed and by +7 meV when stretched, so its dE/d ln V is 0.74 eV and its dE/dP is −20.7 meV per GPa.", "The integral of the spin density's size, which is 0.10 μB per atom, changes by −0.07% when squeezed and by +0.06% when stretched, so d ln m/d ln V is 0.06. The net moment doesn't change.", "A slope of under 1 eV in the volume is within the method's error, so even its sign is unsure.", "The remaining notes are on the crystal's structure and ground state.", "The crystal's relaxation moved far from the starting structure.", "The magnetic order is undecided, since the lowest states are too close to rank with confidence.", "The gap depends on the order: in r²SCAN+rVV10 and on the same k-points, another state, with opposed spins and no net moment, has a gap that is 0.07 eV wider."]}, "run_times": {"this_property": ["r²SCAN+rVV10 relaxation in a fixed cell, 9 runs (11 atoms, 280 k-points, spin-polarised): from 17 s (1 step) to 40 s (5 steps) on 16 vCPUs (AMD EPYC), summing to 4.5 min.", "r²SCAN+rVV10 single point with band energies, 3 runs (11 atoms, 280 k-points, bands at 457 k-points, spin-polarised): 25 to 27 s each on 16 vCPUs (AMD EPYC), summing to 77 s.", "Together these used 93 vCPU-minutes."]}}